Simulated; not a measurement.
{"material": "amorphous SiO₂/largely crystalline HfO₂ with an oxide layer of 75% Rb and 25% Ga", "family": "dipole layers between amorphous silica and largely crystalline hafnia", "design": {"dopant": "Ga", "codopant": "Rb", "share": 75}, "added_cations_1e14_per_cm2": {"Ga": 1.81, "Rb": 5.44}, "method": "Learned potentials made this structure. NEP89 quenched the two films, and PET-MAD relaxed them, and then, with every mass set to 25 u, melted the middle of the stack at 5000 K, held it at 3200 K for 4.5 ps, cooled it to 1400 K in 9 ps and then to 100 K, and relaxed it. r²SCAN at 500 eV (PAW, Γ point, dipole correction) then relaxed it for up to 12 steps, towards 0.12 eV/Å. Atoms tagged 0 stayed where the potentials put them, and those tagged 2 moved as one body. The undoped stacks' and crystalline oxides' values were calculated beforehand in the DFT code, with the same PAW files. A threshold shift is the vacuum step of a blank, which is the same stack with a layer of HfO₂, less this stack's.", "check_against_measurements": "This method missed its check: for six elements, differences between mean shifts were 0.32 V off, where 0.25 was allowed and predicting no change gives 0.44. That supports a large change's direction, and not its size. The other quantities are unchecked. No measured shift was compared for Ga. No measured shift was compared for Rb.", "limits": "There is no silicon channel, gate metal or fixed charge, and the layer was put at the interface by hand. The potentials have no explicit long-range electrostatics. PET-MAD's energies favour large dipoles more than r²SCAN's do, so it probably exaggerates differences between layers. The slab's free faces can set its gap. The melt's height is fixed by an assumed volume for each oxide, which the added thickness mostly repeats.", "note": "This is one small glass. Its step scatters from glass to glass by 0.6 to 1.2 V, depending on the layer, so only the mean of many is a prediction. A state's shares are as the DFT code divides it among the atoms, and another division would give other shares.", "zero_of_the_shifts": "The blank only adds HfO₂ to HfO₂, which should shift nothing, yet its vacuum step lies 0.26 ± 0.05 V from that of the stack with no layer, for an unknown cause. So the zero of these shifts is unsure by about that much, and those from the blank were mostly more negative than the measured ones.", "threshold_shift_of_all_cells_V": {"mean": -1.394, "standard_error": 0.114, "cells": 125, "mean_from_the_stack_with_no_layer": -1.127}, "r2SCAN": {"vacuum_step_hafnia_less_silica_eV": -2.415, "slab_gap_eV": 1.795, "highest_filled_state_shares": {"Si": 0.06, "O": 0.93, "Hf": 0.0, "Ga": 0.0, "Rb": 0.0}, "lowest_empty_state_shares": {"Si": 0.0, "O": 0.39, "Hf": 0.6, "Ga": 0.0, "Rb": 0.0}, "threshold_shift_V": 0.503, "largest_force_left_eV_per_angstrom": 0.11, "dopants": {"Ga": {"effective_coordination_number": 3.76, "oxygen_bond_angstrom": 1.862, "share_of_its_oxygens_on_Si": 0.43, "share_of_its_oxygens_on_Hf": 0.57}, "Rb": {"effective_coordination_number": 5.63, "oxygen_bond_angstrom": 2.906, "share_of_its_oxygens_on_Si": 0.83, "share_of_its_oxygens_on_Hf": 0.24}}, "Si_O_Si_bridges": 43, "oxygens_on_one_Si": 10, "O_O_bonds": 0}, "structure_from_the_learned_potentials": {"cell_angstrom": [10.5, 10.5, 29.0], "elements": "Si Si O O O O Si Si O Si Si Si O O Si O O O O O Si Si Si O Si Si O O Si Si O Si O O O O O Si Si O O O O O O O O O O O Si O Si O O O Si O O O Si O O O O O O O O Si Si O O O O O O O O Hf Hf O Hf Hf O O Hf O O Hf Hf O O O Hf O O O O O O O Hf O O Hf Hf Hf Hf O O Hf Hf O O O Hf Hf O O O O O O Hf O O Hf Hf O O O O Hf O O Hf O O O Hf O Hf O O O O Ga Ga Rb O O Rb Rb O Rb Rb Rb", "tags": "01010001011101111101010101100000111011110001101110110101101000011001101012222211222222211221121212121111111222211221222111212212121221111122111111111111111111", "positions_angstrom": [[0.085, 1.847, 6.178], [0.891, 7.85, 9.012], [5.733, 1.923, 8.841], [1.642, 3.044, 11.591], [9.48, 2.924, 5.547], [9.494, 8.159, 6.118], [8.336, 3.964, 6.174], [10.225, 7.308, 11.512], [6.788, 7.422, 5.888], [3.143, 3.397, 11.375], [6.983, 0.899, 8.459], [5.354, 8.65, 13.141], [6.843, 3.628, 5.599], [3.672, 4.927, 11.745], [5.594, 9.391, 10.319], [3.695, 5.274, 14.332], [6.769, 10.043, 9.452], [8.858, 7.748, 10.698], [8.656, 5.58, 6.07], [1.997, 6.681, 12.904], [0.212, 9.227, 6.469], [7.353, 2.871, 13.274], [4.4, 2.756, 8.446], [6.357, 3.883, 14.094], [8.275, 7.118, 6.55], [8.801, 6.715, 9.426], [10.159, 5.661, 11.492], [4.267, 8.167, 5.107], [3.259, 9.254, 5.857], [3.869, 7.798, 8.225], [1.657, 8.867, 5.746], [5.261, 3.991, 5.86], [8.134, 5.358, 9.967], [9.856, 3.459, 9.995], [10.228, 7.815, 13.03], [4.216, 2.88, 5.235], [0.846, 8.157, 10.626], [4.984, 1.0, 12.229], [0.769, 6.82, 13.954], [3.63, 3.189, 9.79], [1.594, 2.156, 5.629], [10.28, 0.24, 5.982], [2.362, 7.375, 8.653], [4.744, 8.227, 9.549], [6.155, 8.254, 14.501], [8.092, 7.309, 8.17], [7.164, 0.592, 6.95], [3.96, 2.234, 12.307], [8.365, 1.524, 9.209], [3.715, 9.208, 7.428], [9.095, 4.503, 10.987], [0.087, 5.495, 14.354], [5.203, 6.975, 5.786], [4.667, 0.159, 10.839], [8.313, 3.641, 7.754], [1.168, 7.874, 15.172], [0.172, 7.967, 16.457], [0.012, 2.103, 7.78], [10.354, 6.611, 8.847], [4.516, 6.73, 7.226], [3.172, 1.799, 5.906], [5.078, 5.465, 5.16], [3.427, 1.845, 7.517], [8.421, 2.088, 14.124], [6.463, 1.672, 12.438], [3.462, 0.288, 5.35], [4.916, 3.97, 7.472], [4.378, 7.402, 12.802], [8.201, 3.813, 12.138], [9.313, 2.744, 8.648], [3.478, 6.024, 12.936], [0.502, 9.185, 8.088], [0.255, 4.093, 18.22], [4.409, 4.292, 22.08], [1.932, 2.536, 23.838], [4.741, 6.041, 23.892], [9.991, 2.534, 23.893], [1.933, 6.039, 23.839], [8.322, 0.799, 18.262], [9.575, 5.855, 18.452], [3.298, 9.538, 22.365], [7.181, 9.54, 23.837], [5.886, 7.787, 23.467], [0.635, 4.284, 23.468], [4.409, 0.789, 22.081], [1.881, 7.789, 21.88], [0.634, 7.785, 23.466], [9.938, 6.541, 16.651], [5.515, 1.034, 18.469], [0.637, 0.785, 23.468], [8.549, 9.537, 22.365], [5.88, 6.192, 19.688], [4.48, 2.915, 16.218], [9.661, 0.786, 22.08], [4.084, 2.495, 18.09], [7.132, 7.785, 21.88], [2.991, 0.722, 18.105], [1.932, 9.537, 23.838], [0.557, 9.542, 19.981], [7.183, 6.04, 23.84], [8.756, 7.791, 18.565], [3.07, 9.6, 20.166], [7.014, 4.427, 19.814], [5.37, 3.851, 18.898], [4.283, 9.289, 16.43], [1.849, 7.846, 19.71], [1.667, 4.261, 19.748], [3.298, 6.041, 22.365], [5.884, 0.788, 23.468], [4.74, 9.538, 23.892], [7.179, 2.537, 23.837], [4.407, 9.603, 18.424], [9.683, 9.664, 18.46], [9.992, 6.035, 23.89], [1.881, 4.288, 21.882], [6.156, 8.299, 17.84], [8.548, 2.535, 22.366], [8.549, 6.036, 22.365], [4.738, 2.541, 23.893], [8.33, 9.619, 20.208], [3.008, 2.527, 20.106], [0.944, 8.297, 17.871], [9.659, 4.284, 22.081], [8.025, 2.535, 20.203], [3.299, 2.54, 22.365], [7.131, 0.787, 21.881], [0.414, 2.516, 20.196], [5.884, 4.289, 23.469], [9.583, 2.509, 18.713], [7.129, 4.289, 21.882], [8.329, 5.985, 20.238], [1.881, 0.79, 21.88], [9.66, 7.787, 22.078], [7.075, 7.87, 19.668], [8.258, 4.244, 18.243], [5.162, 5.963, 16.528], [6.987, 0.644, 19.79], [2.942, 4.319, 18.141], [4.41, 7.79, 22.078], [9.991, 9.535, 23.892], [1.696, 0.789, 19.743], [3.065, 5.91, 20.237], [4.309, 5.796, 18.489], [3.499, 7.669, 18.477], [0.318, 0.955, 18.184], [6.226, 8.815, 11.744], [5.801, 9.481, 20.004], [5.37, 7.839, 16.176], [4.961, 4.368, 15.228], [2.379, 0.059, 15.211], [4.769, 10.232, 13.334], [9.684, 9.251, 16.416], [1.798, 0.833, 9.784], [8.742, 0.076, 11.676], [0.622, 6.149, 19.709], [8.04, 6.08, 14.627], [0.535, 3.04, 14.026], [6.969, 0.435, 15.748]]}, "structure_after_r2SCAN": {"cell_angstrom": [10.5, 10.5, 29.0], "elements": "Si Si O O O O Si Si O Si Si Si O O Si O O O O O Si Si Si O Si Si O O Si Si O Si O O O O O Si Si O O O O O O O O O O O Si O Si O O O Si O O O Si O O O O O O O O Si Si O O O O O O O O Hf Hf O Hf Hf O O Hf O O Hf Hf O O O Hf O O O O O O O Hf O O Hf Hf Hf Hf O O Hf Hf O O O Hf Hf O O O O O O Hf O O Hf Hf O O O O Hf O O Hf O O O Hf O Hf O O O O Ga Ga Rb O O Rb Rb O Rb Rb Rb", "tags": "01010001011101111101010101100000111011110001101110110101101000011001101012222211222222211221121212121111111222211221222111212212121221111122111111111111111111", "positions_angstrom": [[0.085, 1.847, 6.178], [0.898, 7.861, 9.007], [5.733, 1.923, 8.841], [1.716, 3.066, 11.627], [9.48, 2.924, 5.547], [9.494, 8.159, 6.118], [8.336, 3.964, 6.174], [10.284, 7.28, 11.504], [6.788, 7.422, 5.888], [3.226, 3.369, 11.397], [7.018, 0.95, 8.425], [5.524, 8.625, 13.064], [6.843, 3.628, 5.599], [3.844, 4.861, 11.766], [5.653, 9.383, 10.246], [3.863, 5.32, 14.34], [6.79, 10.042, 9.348], [8.896, 7.716, 10.725], [8.656, 5.58, 6.07], [2.172, 6.658, 12.81], [0.212, 9.227, 6.469], [7.456, 2.821, 13.181], [4.4, 2.756, 8.446], [6.511, 3.868, 14.012], [8.275, 7.118, 6.55], [8.816, 6.716, 9.419], [10.223, 5.639, 11.496], [4.267, 8.167, 5.107], [3.259, 9.254, 5.857], [3.869, 7.798, 8.225], [1.657, 8.867, 5.746], [5.261, 3.991, 5.86], [8.186, 5.347, 9.968], [9.956, 3.477, 9.943], [10.366, 7.741, 13.037], [4.216, 2.88, 5.235], [0.868, 8.17, 10.62], [5.066, 0.962, 12.18], [0.982, 6.776, 13.898], [3.648, 3.166, 9.802], [1.594, 2.156, 5.629], [10.28, 0.24, 5.982], [2.362, 7.375, 8.653], [4.767, 8.21, 9.537], [6.383, 8.235, 14.395], [8.092, 7.309, 8.17], [7.313, 0.741, 6.934], [4.015, 2.169, 12.306], [8.358, 1.574, 9.278], [3.715, 9.208, 7.428], [9.181, 4.489, 10.944], [0.364, 5.439, 14.358], [5.203, 6.975, 5.786], [4.718, 0.127, 10.803], [8.313, 3.641, 7.754], [1.434, 7.856, 15.084], [0.453, 7.992, 16.368], [0.012, 2.103, 7.78], [10.369, 6.617, 8.849], [4.516, 6.73, 7.226], [3.172, 1.799, 5.906], [5.078, 5.465, 5.16], [3.427, 1.845, 7.517], [8.528, 2.006, 13.998], [6.533, 1.66, 12.35], [3.462, 0.288, 5.35], [4.916, 3.97, 7.472], [4.557, 7.368, 12.754], [8.302, 3.771, 12.08], [9.313, 2.744, 8.648], [3.65, 6.003, 12.905], [0.502, 9.185, 8.088], [0.611, 4.157, 18.154], [4.768, 4.347, 22.005], [2.291, 2.592, 23.763], [5.1, 6.097, 23.817], [10.35, 2.59, 23.817], [2.292, 6.094, 23.763], [8.685, 0.852, 18.188], [9.925, 5.912, 18.37], [3.658, 9.594, 22.29], [7.54, 9.596, 23.761], [6.245, 7.843, 23.391], [0.994, 4.339, 23.392], [4.768, 0.845, 22.006], [2.24, 7.845, 21.804], [0.993, 7.841, 23.391], [10.129, 6.614, 16.548], [5.872, 1.079, 18.408], [0.996, 0.84, 23.392], [8.908, 9.593, 22.29], [6.251, 6.241, 19.6], [4.754, 2.944, 16.168], [10.02, 0.842, 22.005], [4.44, 2.539, 18.038], [7.49, 7.84, 21.804], [3.347, 0.766, 18.046], [2.291, 9.592, 23.763], [0.932, 9.586, 19.882], [7.542, 6.096, 23.764], [9.118, 7.862, 18.522], [3.436, 9.652, 20.098], [7.375, 4.48, 19.735], [5.725, 3.903, 18.838], [4.611, 9.33, 16.379], [2.203, 7.886, 19.622], [2.025, 4.326, 19.675], [3.657, 6.096, 22.29], [6.243, 0.843, 23.392], [5.1, 9.593, 23.816], [7.538, 2.592, 23.762], [4.767, 9.66, 18.357], [10.044, 9.726, 18.383], [10.351, 6.091, 23.814], [2.24, 4.344, 21.807], [6.511, 8.336, 17.752], [8.907, 2.59, 22.291], [8.908, 6.091, 22.289], [5.098, 2.597, 23.818], [8.695, 9.689, 20.14], [3.374, 2.575, 20.045], [1.257, 8.264, 17.782], [10.018, 4.339, 22.006], [8.4, 2.589, 20.134], [3.658, 2.596, 22.29], [7.49, 0.843, 21.805], [0.774, 2.574, 20.128], [6.243, 4.345, 23.393], [9.953, 2.569, 18.649], [7.488, 4.345, 21.807], [8.697, 6.031, 20.162], [2.24, 0.846, 21.805], [10.019, 7.842, 22.002], [7.429, 7.924, 19.584], [8.609, 4.307, 18.168], [5.465, 5.99, 16.463], [7.356, 0.702, 19.712], [3.296, 4.368, 18.088], [4.769, 7.845, 22.003], [10.35, 9.591, 23.816], [2.063, 0.841, 19.671], [3.423, 5.961, 20.169], [4.668, 5.839, 18.416], [3.85, 7.715, 18.414], [0.688, 1.019, 18.117], [6.345, 8.812, 11.648], [6.172, 9.53, 19.925], [5.672, 7.864, 16.103], [5.163, 4.394, 15.156], [2.618, 0.074, 15.201], [4.916, 10.19, 13.288], [10.045, 9.338, 16.346], [1.798, 0.881, 9.752], [8.796, 0.04, 11.574], [0.976, 6.198, 19.639], [8.276, 6.008, 14.402], [0.64, 2.957, 14.028], [7.3, 0.352, 15.68]]}, "run_times": ["melt and quench of 2 cells with the learned potential PET-MAD, 64 runs (158 atoms): 2,617 to 5,335 s each on 4 vCPUs (AMD EPYC, Intel Xeon).", "r²SCAN relaxation, 125 runs (158 atoms): 124 to 1,173 s each on 16 vCPUs (AMD EPYC, Intel Xeon).", "HSE06 single point, 4 runs (158 atoms): 615 to 832 s each on 16 vCPUs (Intel Xeon)."]}